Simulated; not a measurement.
{"formula": "C16H34Cu2N8O2PtS4", "space_group": "P-1", "property": "magnetic ground state among collinear orders", "method": {"name": "r²SCAN+rVV10", "program": "dft", "known_error": "On insulators without a U in our tests, it told rightly whether a magnet has a net moment or is an antiferromagnet in 124 of 135, missed measured ordered moments by 0.4 μB on average, and gave an order to 9 of 22 that really have none. Its competing phases and elements may have used one too. Put on one zero, their energies agreed within 0.13 meV per atom in nine of ten, but about one magnetic run in fifty ended in another state."}, "notes": ["The moments are spins alone, and a site's is that within a sphere whose radius is about 0.4 of its atom's shortest bond.", "A label such as N1 counts that element's sites, in the structure's order.", "The values with spin–orbit coupling rest on a further run, with no atom moved and the spins started along c. All the others leave it out.", "r²SCAN binds monovalent Cu in oxides too weakly against divalent Cu and the metal, by about 0.1 eV for each Cu atom in our test against measurement. So it makes Cu₂O unstable against CuO and Cu, though the real one is stable.", "Without a U, the gap in r²SCAN+rVV10 of a compound with moments on an open d shell can be several times too narrow."], "caution": "Some of these results are doubtful; see the notes after them.", "structure": {"cell": {"a": 8.502, "b": 8.776, "c": 9.904, "alpha": 72.89, "beta": 68.71, "gamma": 89.32}, "sites": [["N", "2i", 0.171, 0.7062, 0.6121], ["N", "2i", 0.3117, 0.7264, 0.1826], ["N", "2i", 0.3763, 0.6366, 0.7859], ["N", "2i", 0.4309, 0.1712, 0.5919], ["H", "2i", 0.0272, 0.5, 0.6364], ["H", "2i", 0.046, 0.5615, 0.8366], ["H", "2i", 0.0676, 0.3184, 0.4057], ["H", "2i", -0.0087, 0.7612, 0.802], ["H", "2i", 0.1084, 0.64, 0.45], ["H", "2i", 0.0822, 0.932, 0.5529], ["H", "2i", 0.2261, 0.4139, 0.9118], ["H", "2i", 0.1823, 0.7154, 0.9492], ["H", "2i", 0.3165, 0.4964, 1.0155], ["H", "2i", 0.2498, 0.8879, 0.4016], ["H", "2i", 0.2956, 0.94, 0.5432], ["H", "2i", 0.2806, 0.8594, 0.7691], ["H", "2i", 0.4451, 0.4086, 0.8772], ["H", "2i", 0.3629, 0.3518, 0.259], ["H", "2i", 0.3854, 0.5851, 0.3457], ["H", "2i", 0.4397, 0.1641, 0.3166], ["H", "2i", 0.4821, 0.26, 0.1193], ["Cu", "2i", 0.3983, 0.6007, 0.5857], ["Pt", "1a", 0, 0, 0], ["C", "2i", 0.0522, 0.6266, 0.5709], ["C", "2i", 0.0969, 0.6873, 0.7768], ["C", "2i", 0.2018, 0.8776, 0.5222], ["C", "2i", 0.2327, 0.7332, 0.8263], ["C", "2i", 0.2931, 0.1806, 0.6718], ["C", "2i", 0.3386, 0.4791, 0.905], ["C", "2i", 0.2891, 0.8541, 0.1178], ["C", "2i", 0.4669, 0.2794, 0.2275], ["O", "2i", 0.3943, 0.5063, 0.4341], ["S", "2i", 0.0958, 0.2064, 0.7691], ["S", "2i", 0.2607, 0.0351, 0.0222]], "relaxed_in": "r²SCAN+rVV10", "starting_structure": "a measured one from the Crystallography Open Database"}, "values": {"magnetic_order": "ferromagnetic", "kind_of_order_is_decided_in_this_method": false, "net_moment_μB_per_formula_unit": 2.0, "magnetisation_T": 0.036, "site_moments_μB": {"N1": 0.07, "N3": 0.06, "Cu": 0.64, "O": 0.08}, "with_spin_orbit": {"sizes_of_spin_moments_μB": {"Cu": 0.64}, "net_spin_moment_μB_per_formula_unit": 2.0}, "without_it_on_the_same_k_points": {"sizes_of_spin_moments_μB": {"Cu": 0.64}, "net_spin_moment_μB_per_formula_unit": 2.0}, "list_of_orders": [{"order": "spins opposed in none of the Cu–Cu pairs at 2.92 Å, none at 6.79 Å, all at 7.89 Å and none at 8.23 Å", "energy_meV_per_magnetic_atom": -0.1}, {"order": "spins opposed in none of the Cu–Cu pairs at 2.92 Å, none at 6.79 Å, all at 7.89 Å and all at 8.23 Å", "energy_meV_per_magnetic_atom": -0.1}, {"order": "spins opposed in none of the Cu–Cu pairs at 2.92 Å, all at 6.79 Å, none at 7.89 Å and all at 8.23 Å", "energy_meV_per_magnetic_atom": -0.1}, {"order": "spins opposed in none of the Cu–Cu pairs at 2.92 Å, all at 6.79 Å, none at 7.89 Å and none at 8.23 Å", "energy_meV_per_magnetic_atom": -0.1}, {"order": "parallel spins", "energy_meV_per_magnetic_atom": 0}, {"order": "spins opposed in all of the Cu–Cu pairs at 2.92 Å, all at 6.79 Å, all at 7.89 Å and none at 8.23 Å", "energy_meV_per_magnetic_atom": 3.4}]}, "ground_state": {"method": "r²SCAN+rVV10", "program": "dft", "energy_above_hull_meV_per_atom": 211}, "notes_on_the_results": {"notes": ["By their coarse meshes of k-points, the list's energies can be several meV off.", "The crystal's relaxation moved far from the starting structure.", "Its volume ends 8% smaller than in the measured structure from which it began. The calculation leaves out thermal and zero-point expansion.", "The magnetic order is undecided, since the lowest states are too close to rank with confidence. One of them has opposed spins and no net moment, and the values are for another.", "No state is clearly lower than this one, of those found from 22 collinear starts. The list's distances and energies, per Cu, are from rougher runs with fewer k-points, on the structure relaxed from parallel spins. With the full k-points, and relaxed only where that promised a gain, the best other state lies 0.1 meV per Cu lower. That is so slight that parallel spins are shown by convention. The gap depends on the order: in r²SCAN+rVV10 and on the same k-points, another state, with opposed spins and no net moment, has a gap that is 0.06 eV wider. The list leaves out further states, from 0.0 up."]}}